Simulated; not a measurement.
{"series": "V through sheets with one metal vacancy", "what_changes": "the sheet", "about": "These values are gathered from the members' own records, and the series may have further members that aren't given here. A pair of members is compared in the methods that have both. The methods disagree on it if two put it in opposite orders, each by more than any stated margin, and it's otherwise too close to tell if one is within that margin. Signs are counted likewise. A percentage is null where the mean size is within the margin. Agreement between methods doesn't show that they're right.", "quantities": [{"quantity": "the barrier for one neutral atom to pass through, from where it lands on the upper face (0 where it falls into the opening; a low one can hide a deep trap, as it leaves out the energy to get away), in eV", "methods_and_checks": ["Plane-wave PAW DFT in our DFT code, on a neutral, free-standing sheet. r²SCAN+rVV10 (in TaS₂ and NbS₂, rev-vdW-DF2) relaxed the minima and paths, which the learned potential PET-MAD-S 1.6 proposed, and the other functionals are single points at its structures. The barriers are unchecked, as we found no measured one for a metal's passage through a known opening. Against related measurements, mostly on supported sheets or bulk crystals, r²SCAN+rVV10 missed two of our marks. Taking a top under the free atom's energy plus 0.3 eV as passable, it gave 4 of 5 reported outcomes (3 of them inferred with DFT's help), but not the only one that was blocked, Au at bilayer silica. For K on graphene it gave a binding 46% (0.46 eV) stronger, and a height just over 7% lower, than those on graphite, against marks of 25% and 7%. It met our marks on 6 bond lengths in graphene's holes (1.2% off on average; 4 are EXAFS fits of N-doped carbon powders) and on adatoms' sites and magnetism (5 of 6 right, but not Co's site). The search can miss a lower path or minimum. A second one, with other random starts and twice the effort, moved 5 of 58 random cases' barriers by over 0.1 eV: one down by 0.4 eV (53%), and four up by 8 to 14%. Another learned potential led DFT to a barrier over 0.1 eV lower in 2 of 27 (by 4 to 5%), and to such a deeper minimum in 1 of 28 (by 7% of its binding). Cells about twice as large moved 10 barriers by 0.05 eV on average (1.5% of their mean, but 45% of the smallest), and their binding energies by up to 7%, though the cases that depend most on the k-mesh weren't among them. In 4 cases VASP, on the same structures, differed by up to 0.02 eV in the barrier (at most 8%) and up to 0.13 eV in the binding energy (29% of that one)."], "members": [{"member": "monolayer 1H-MoSe₂", "note": "A trap lies on the path, out of which the atom has to climb about 5.8 eV in r²SCAN+rVV10, more than the barrier from above. A negative barrier means that those single points put the top's structure under the landing's, so that they show no barrier at that structure. In r²SCAN+rVV10 the opening holds the atom 8.9 eV more tightly than the perfect sheet does, so getting away costs more than passing.", "r²SCAN+rVV10": 0.04, "HSE06+rVV10": -0.02, "rev-vdW-DF2": 0.0, "RPBE": 0.02}, {"member": "monolayer 1H-MoS₂", "note": "A trap lies on the path, out of which the atom has to climb about 5.9 eV in r²SCAN+rVV10, more than the barrier from above. A negative barrier means that those single points put the top's structure under the landing's, so that they show no barrier at that structure. In r²SCAN+rVV10 the opening holds the atom 9.8 eV more tightly than the perfect sheet does, so getting away costs more than passing.", "r²SCAN+rVV10": 0.02, "HSE06+rVV10": -0.13, "rev-vdW-DF2": -0.02, "RPBE": 0.0}, {"member": "monolayer 1H-MoTe₂", "note": "A trap lies on the path, out of which the atom has to climb about 6.0 eV in r²SCAN+rVV10, more than the barrier from above. In r²SCAN+rVV10 the opening holds the atom 6.9 eV more tightly than the perfect sheet does, so getting away costs more than passing.", "r²SCAN+rVV10": 0.07, "HSE06+rVV10": 0.12, "rev-vdW-DF2": 0.0, "RPBE": 0.01}, {"member": "monolayer 1H-TaS₂", "note": "From above the atom relaxes as far as it does from below, so no barrier was found on the way in. What holds it back is the depth of its minimum. Another drop stopped further out, at a height of 2.1 Å and 4.3 eV higher in rev-vdW-DF2, and the hop in from there wasn't climbed. In rev-vdW-DF2 the opening holds the atom 5.0 eV more tightly than the perfect sheet does, so getting away costs more than passing.", "rev-vdW-DF2": 0.0}, {"member": "monolayer 1H-WSe₂", "note": "A trap lies on the path, out of which the atom has to climb about 6.0 eV in r²SCAN+rVV10, more than the barrier from above. On the way from below the atom meets a trap, out of which it has to climb about 6.0 eV in r²SCAN+rVV10, more than the barrier from that side. A negative barrier means that those single points put the top's structure under the landing's, so that they show no barrier at that structure. In r²SCAN+rVV10 the opening holds the atom 9.2 eV more tightly than the perfect sheet does, so getting away costs more than passing.", "r²SCAN+rVV10": 0.07, "HSE06+rVV10": 0.03, "rev-vdW-DF2": -0.04, "RPBE": 0.01}, {"member": "monolayer 1H-WS₂", "note": "A trap lies on the path, out of which the atom has to climb about 6.0 eV in r²SCAN+rVV10, more than the barrier from above. A negative barrier means that those single points put the top's structure under the landing's, so that they show no barrier at that structure. In r²SCAN+rVV10 the opening holds the atom 9.9 eV more tightly than the perfect sheet does, so getting away costs more than passing.", "r²SCAN+rVV10": 0.01, "HSE06+rVV10": 0.0, "rev-vdW-DF2": -0.05, "RPBE": -0.02}, {"member": "monolayer 1T-PtSe₂", "note": "From above the atom relaxes as far as it does from below, so no barrier was found on the way in. What holds it back is the depth of its minimum. Another drop stopped further out, at a height of 2.7 Å and 5.6 eV higher in r²SCAN+rVV10, and the hop in from there wasn't climbed. From below, another drop stopped further out, at a height of -1.3 Å and 4.1 eV higher in r²SCAN+rVV10, and the hop in from there wasn't climbed. In r²SCAN+rVV10 the opening holds the atom 6.2 eV more tightly than the perfect sheet does, so getting away costs more than passing. The finer k-mesh moved r²SCAN+rVV10's binding energy from 8.73 to 9.10 eV, so it probably depends on the cell's size too.", "r²SCAN+rVV10": 0.0}], "agreement": {"margin": 0.1, "all methods": {"on_each_member's_sign": {"agree": 0, "disagree": 0, "too_close_to_tell": 5}, "on_each_pair's_order": {"agree": 0, "disagree": 0, "too_close_to_tell": 10}}, "rev-vdW-DF2 against r²SCAN+rVV10": {"on_each_member's_sign": {"agree": 0, "disagree": 0, "too_close_to_tell": 5}, "on_each_pair's_order": {"agree": 0, "disagree": 0, "too_close_to_tell": 10}, "mean_difference": -0.064, "mean_absolute_difference_as_percent_of_the_mean_size": null, "mean_absolute_difference_in_changes_between_members_as_percent_of_their_mean_size": null}, "HSE06+rVV10 against r²SCAN+rVV10": {"on_each_member's_sign": {"agree": 0, "disagree": 0, "too_close_to_tell": 5}, "on_each_pair's_order": {"agree": 0, "disagree": 0, "too_close_to_tell": 10}, "mean_difference": -0.042, "mean_absolute_difference_as_percent_of_the_mean_size": null, "mean_absolute_difference_in_changes_between_members_as_percent_of_their_mean_size": null}, "RPBE against r²SCAN+rVV10": {"on_each_member's_sign": {"agree": 0, "disagree": 0, "too_close_to_tell": 5}, "on_each_pair's_order": {"agree": 0, "disagree": 0, "too_close_to_tell": 10}, "mean_difference": -0.038, "mean_absolute_difference_as_percent_of_the_mean_size": null, "mean_absolute_difference_in_changes_between_members_as_percent_of_their_mean_size": null}}}, {"quantity": "the atom's binding energy in the deepest minimum that was found at the opening with the sheet's atoms in their places, from the free atom (positive where it binds), in eV", "methods_and_checks": ["Plane-wave PAW DFT in our DFT code, on a neutral, free-standing sheet. r²SCAN+rVV10 (in TaS₂ and NbS₂, rev-vdW-DF2) relaxed the minima and paths, which the learned potential PET-MAD-S 1.6 proposed, and the other functionals are single points at its structures. The barriers are unchecked, as we found no measured one for a metal's passage through a known opening. Against related measurements, mostly on supported sheets or bulk crystals, r²SCAN+rVV10 missed two of our marks. Taking a top under the free atom's energy plus 0.3 eV as passable, it gave 4 of 5 reported outcomes (3 of them inferred with DFT's help), but not the only one that was blocked, Au at bilayer silica. For K on graphene it gave a binding 46% (0.46 eV) stronger, and a height just over 7% lower, than those on graphite, against marks of 25% and 7%. It met our marks on 6 bond lengths in graphene's holes (1.2% off on average; 4 are EXAFS fits of N-doped carbon powders) and on adatoms' sites and magnetism (5 of 6 right, but not Co's site). The search can miss a lower path or minimum. A second one, with other random starts and twice the effort, moved 5 of 58 random cases' barriers by over 0.1 eV: one down by 0.4 eV (53%), and four up by 8 to 14%. Another learned potential led DFT to a barrier over 0.1 eV lower in 2 of 27 (by 4 to 5%), and to such a deeper minimum in 1 of 28 (by 7% of its binding). Cells about twice as large moved 10 barriers by 0.05 eV on average (1.5% of their mean, but 45% of the smallest), and their binding energies by up to 7%, though the cases that depend most on the k-mesh weren't among them. In 4 cases VASP, on the same structures, differed by up to 0.02 eV in the barrier (at most 8%) and up to 0.13 eV in the binding energy (29% of that one)."], "members": [{"member": "monolayer 1H-MoSe₂", "r²SCAN+rVV10": 10.87, "HSE06+rVV10": 10.48, "rev-vdW-DF2": 11.22, "RPBE": 10.36}, {"member": "monolayer 1H-MoS₂", "r²SCAN+rVV10": 12.26, "HSE06+rVV10": 12.12, "rev-vdW-DF2": 12.44, "RPBE": 11.5}, {"member": "monolayer 1H-MoTe₂", "r²SCAN+rVV10": 8.71, "HSE06+rVV10": 8.14, "rev-vdW-DF2": 9.23, "RPBE": 8.47}, {"member": "monolayer 1H-TaS₂", "rev-vdW-DF2": 10.44, "r²SCAN+rVV10": 10.46, "RPBE": 9.75}, {"member": "monolayer 1H-WSe₂", "r²SCAN+rVV10": 10.72, "HSE06+rVV10": 10.43, "rev-vdW-DF2": 11.0, "RPBE": 10.15}, {"member": "monolayer 1H-WS₂", "r²SCAN+rVV10": 11.83, "HSE06+rVV10": 11.63, "rev-vdW-DF2": 12.08, "RPBE": 11.13}, {"member": "monolayer 1T-PtSe₂", "note": "The finer k-mesh moved r²SCAN+rVV10's binding energy from 8.73 to 9.10 eV, so it probably depends on the cell's size too.", "r²SCAN+rVV10": 9.1, "HSE06+rVV10": 8.7, "rev-vdW-DF2": 8.91, "RPBE": 8.24}], "agreement": {"margin": 0.1, "all methods": {"on_each_member's_sign": {"agree": 7, "disagree": 0}, "on_each_pair's_order": {"agree": 19, "disagree": 1, "too_close_to_tell": 1}}, "rev-vdW-DF2 against r²SCAN+rVV10": {"on_each_member's_sign": {"agree": 7, "disagree": 0}, "on_each_pair's_order": {"agree": 20, "disagree": 1}, "mean_difference": 0.196, "mean_absolute_difference_as_percent_of_the_mean_size": 2.4, "mean_absolute_difference_in_changes_between_members_as_percent_of_their_mean_size": 18.0}, "RPBE against r²SCAN+rVV10": {"on_each_member's_sign": {"agree": 7, "disagree": 0}, "on_each_pair's_order": {"agree": 20, "disagree": 1}, "mean_difference": -0.621, "mean_absolute_difference_as_percent_of_the_mean_size": 5.9, "mean_absolute_difference_in_changes_between_members_as_percent_of_their_mean_size": 15.1}, "HSE06+rVV10 against r²SCAN+rVV10": {"on_each_member's_sign": {"agree": 6, "disagree": 0}, "on_each_pair's_order": {"agree": 14, "disagree": 0, "too_close_to_tell": 1}, "mean_difference": -0.332, "mean_absolute_difference_as_percent_of_the_mean_size": 3.1, "mean_absolute_difference_in_changes_between_members_as_percent_of_their_mean_size": 10.9}}}]}